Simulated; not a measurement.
{"material": "Pmmn Cu₃Sn(001) on Cmcm TiSi₂(001)", "family": "joints between two conductors", "design": {"substrate": "TiSi2 Cmcm", "film": "Cu3Sn", "fit": 1}, "method": "One abrupt interface between two stoichiometric slabs in vacuum, at 0 K, with the film strained to the substrate. Indices are on the axes of each space group's standard setting. Each crystal was relaxed beforehand in r²SCAN+rVV10 in VASP. The learned potential PET-MAD ranked its faces and endings, and with D3 chose the arrangement, and but for magnetic metals and some other magnets set the film's thinning and inner displacements and each slab's far face, which DFT holds as they are. r²SCAN+rVV10 in our DFT code (PAW, 480 eV, dipole correction) relaxed up to 6 Å on each side of the interface, and the same atoms of each slab alone, for up to three pairs of endings. The values are those of the pair with the highest work of separation less the cost of its two cuts, which is the potential's less what the bare slabs gain in DFT.", "check_against_measurements": {"summary": "The works were compared with published values for 30 pairs. The 6 pairs of solid elements, whose values rest on estimated surface energies, were 0.27 J/m² off (root mean square), but the 24 of a metal on a carbide, nitride or boride, mostly measured as liquid drops and then raised by 28% (the median by which the solid metals' calculated surface energies exceed their liquids' measured surface tensions), were 1.3 J/m² too high on average, and their differences hardly beat predicting none (1.15 against 1.26 J/m²). The work functions of 41 faces, nearly all of elements, were 0.31 eV off, and 0.11 eV too low on average. Works between other compounds, and the distance, are unchecked. About a fifth of the library was added after this comparison: most of its magnets, ordered alloys and semimetals, every crystal of over 24 atoms, and those with Pr, Nd or a noble gas.", "properties": {"work of separation": {"bar": "missed, with an error in a change of 1.18 J/m², against a bar of 0.45 and 1.44 for predicting no change", "least_change_taken_as_resolved": "1.45 J/m²"}, "contact potential": {"bar": "missed, with an error in a change of 0.41 eV, against a bar of 0.30 and 0.82 for predicting no change", "least_change_taken_as_resolved": "0.45 eV"}}}, "warnings": ["Nothing tests whether the two crystals would react, or whether this interface could be grown. Other faces, endings or oxygen contents can give very different values."], "substrate": {"formula": "TiSi2", "space_group": "Cmcm", "lattice_lengths_A": [3.522, 13.501, 3.563], "face": "(001)", "cells_in_the_ending": 1, "outer_planes_before_relaxing": "TiSi₂, TiSi₂ at 1.8 Å", "bare_work_function_eV": 4.56}, "film": {"formula": "Cu3Sn", "space_group": "Pmmn", "lattice_lengths_A": [4.282, 5.459, 4.757], "face": "(001)", "cells_in_the_ending": 1, "outer_planes_before_relaxing": "CuSn, Cu₂ at 0.9 Å, Cu₂ at 2.4 Å", "note": "The lattice lengths are the unstrained crystal's, and the bare levels the strained film's.", "bare_work_function_eV": 4.57}, "fit": "2 cells of Cu₃Sn(001) on 2 of TiSi₂(001), with [1-10] along [1-10], in 47.6 Å² and 90 atoms; the film is strained by +1.8% and −0.1% in the plane and −1.0% along its normal", "values": {"work_of_separation_J_per_m2": 2.05, "shortest_distance_across_A": 2.33, "contact_potential_eV": 0.02}, "standard_errors": {}, "definitions": {"work_of_separation_J_per_m2": "The energy to part the interface into two relaxed slabs, with the film still strained.", "shortest_distance_across_A": "The shortest distance between an atom of the substrate and one of the film.", "contact_potential_eV": "The film's work function less the substrate's, on the bare faces that join."}, "search": ["the learned potential PET-MAD, with D3's dispersion, relaxed 32 placings, and has a work of separation of 2.51 J/m² for this one", "TiSi₂ ends, before relaxing and in one cell of its face, in TiSi₂, TiSi₂ at 1.8 Å", "Cu₃Sn ends, before relaxing and in one cell of its face, in CuSn, Cu₂ at 0.9 Å, Cu₂ at 2.4 Å"], "other_endings": [], "bonding": "shortest distance across 2.33 Å (Cu–Si, the film's atom first); contacts within 1.17 times their covalent radii and 0.7 Å of both atoms' shortest: Cu–Si 14.7 per nm² at 2.33–2.72 Å, Sn–Si 6.3 per nm² at 2.61–2.89 Å, Cu–Ti 8.4 per nm² at 2.64–3.11 Å, Sn–Ti 6.3 per nm² at 2.75–3.23 Å", "structure": {"cell_A": [[-1.761, 6.751, 0.0], [-7.045, 0.0, 0.0], [0.0, 0.0, 38.4]], "symbols": "Ti Si Si Ti Si Si Ti Si Si Ti Si Si Ti Si Si Ti Si Si Ti Si Si Ti Si Si Ti Si Si Ti Si Si Ti Si Si Ti Si Si Ti Si Si Ti Si Si Sn Cu Cu Cu Cu Cu Cu Sn Sn Cu Cu Cu Cu Cu Cu Sn Sn Cu Cu Cu Cu Cu Cu Sn Sn Cu Cu Cu Cu Cu Cu Sn Sn Cu Cu Cu Cu Cu Cu Sn Sn Cu Cu Cu Cu Cu Cu Sn", "substrate_atoms": 42, "positions_from_the_learned_potential_A": [[-1.76, 5.38, 6.85], [-1.76, 0.59, 6.65], [-7.05, 3.38, 6.8], [-7.04, 1.37, 8.53], [-7.04, 5.96, 8.56], [-1.76, 3.39, 8.5], [-1.76, 5.35, 10.35], [-1.76, 0.81, 10.32], [-7.05, 3.37, 10.32], [-7.04, 1.39, 12.08], [-7.04, 5.96, 12.08], [-1.76, 3.38, 12.08], [-1.78, 5.36, 13.83], [-1.78, 0.8, 13.84], [-7.03, 3.38, 13.83], [-7.01, 1.39, 15.52], [-7.01, 5.92, 15.57], [-1.77, 3.38, 15.56], [-1.76, 5.37, 17.22], [-1.51, 0.97, 17.41], [-7.17, 3.3, 17.33], [-5.28, 5.38, 6.85], [-5.28, 0.59, 6.65], [-3.52, 3.38, 6.8], [-3.52, 1.37, 8.53], [-3.52, 5.96, 8.56], [-5.28, 3.39, 8.5], [-5.28, 5.35, 10.35], [-5.28, 0.81, 10.32], [-3.52, 3.37, 10.32], [-3.52, 1.39, 12.08], [-3.52, 5.96, 12.08], [-5.28, 3.38, 12.08], [-5.27, 5.35, 13.82], [-5.26, 0.8, 13.84], [-3.54, 3.36, 13.85], [-3.53, 1.38, 15.62], [-3.56, 6.03, 15.65], [-5.3, 3.38, 15.66], [-5.31, 5.34, 17.39], [-5.36, 0.63, 17.41], [-3.48, 3.4, 17.31], [-1.85, 2.94, 31.75], [-4.05, 4.63, 31.35], [-2.05, 0.4, 30.86], [-1.65, 5.48, 30.86], [-5.2, 5.51, 29.33], [-2.91, 3.75, 29.33], [-7.58, 4.63, 28.72], [-2.73, 6.32, 28.52], [-1.85, 2.94, 27.0], [-4.05, 4.63, 26.83], [-2.06, 0.4, 26.15], [-1.64, 5.48, 26.15], [-5.16, 5.48, 24.66], [-2.94, 3.77, 24.66], [-7.58, 4.61, 23.98], [-2.72, 6.32, 23.86], [-1.86, 2.96, 22.26], [-4.01, 4.62, 22.07], [-2.16, 0.46, 21.65], [-1.56, 5.45, 21.56], [-5.38, 5.64, 20.11], [-2.84, 3.62, 19.67], [-7.56, 4.57, 19.38], [-2.96, 6.22, 19.54], [-6.26, 6.32, 31.75], [-6.69, 1.25, 31.35], [-6.46, 3.77, 30.86], [-4.29, 2.11, 30.86], [-0.8, 2.13, 29.33], [-5.55, 0.37, 29.33], [-3.18, 1.25, 28.72], [-5.38, 2.94, 28.52], [-6.25, 6.32, 27.0], [-6.69, 1.25, 26.83], [-6.46, 3.77, 26.15], [-4.28, 2.11, 26.15], [-0.76, 2.1, 24.66], [-5.59, 0.4, 24.66], [-3.15, 1.28, 23.99], [-5.36, 2.92, 23.83], [-6.31, 6.38, 22.38], [-6.72, 1.26, 21.95], [-6.5, 3.82, 21.62], [-4.21, 2.06, 21.42], [-0.9, 2.06, 19.78], [-5.65, 0.32, 19.73], [-3.45, 1.3, 18.66], [-5.43, 3.01, 19.4]], "relaxed_positions_A": [[-1.76, 5.38, 6.85], [-1.76, 0.59, 6.65], [-7.05, 3.38, 6.8], [-7.04, 1.37, 8.53], [-7.04, 5.96, 8.56], [-1.76, 3.39, 8.5], [-1.76, 5.35, 10.35], [-1.76, 0.81, 10.32], [-7.05, 3.37, 10.32], [-7.04, 1.39, 12.08], [-7.04, 5.96, 12.08], [-1.76, 3.38, 12.08], [-1.77, 5.37, 13.88], [-1.78, 0.78, 13.86], [-7.03, 3.39, 13.87], [-7.02, 1.38, 15.58], [-7.0, 5.96, 15.64], [-1.78, 3.38, 15.62], [-1.76, 5.38, 17.28], [-1.54, 0.93, 17.48], [-7.15, 3.29, 17.42], [-5.28, 5.38, 6.85], [-5.28, 0.59, 6.65], [-3.52, 3.38, 6.8], [-3.52, 1.37, 8.53], [-3.52, 5.96, 8.56], [-5.28, 3.39, 8.5], [-5.28, 5.35, 10.35], [-5.28, 0.81, 10.32], [-3.52, 3.37, 10.32], [-3.52, 1.39, 12.08], [-3.52, 5.96, 12.08], [-5.28, 3.38, 12.08], [-5.28, 5.37, 13.86], [-5.26, 0.78, 13.86], [-3.54, 3.37, 13.88], [-3.52, 1.37, 15.69], [-3.56, 6.03, 15.69], [-5.3, 3.39, 15.72], [-5.31, 5.35, 17.5], [-5.38, 0.68, 17.49], [-3.48, 3.4, 17.4], [-1.86, 2.91, 31.91], [-4.05, 4.6, 31.5], [-2.06, 0.37, 31.02], [-1.65, 5.45, 31.02], [-5.2, 5.48, 29.49], [-2.91, 3.71, 29.49], [-7.58, 4.6, 28.88], [-2.74, 6.28, 28.67], [-1.85, 2.91, 27.15], [-4.06, 4.6, 26.99], [-2.06, 0.37, 26.3], [-1.64, 5.45, 26.3], [-5.17, 5.45, 24.82], [-2.95, 3.74, 24.82], [-7.58, 4.58, 24.15], [-2.73, 6.28, 23.99], [-1.86, 2.92, 22.4], [-4.03, 4.58, 22.18], [-2.15, 0.41, 21.77], [-1.58, 5.42, 21.65], [-5.4, 5.62, 20.21], [-2.85, 3.59, 19.78], [-7.57, 4.55, 19.47], [-3.0, 6.19, 19.6], [-6.26, 6.29, 31.91], [-6.7, 1.22, 31.5], [-6.46, 3.74, 31.02], [-4.29, 2.08, 31.02], [-0.8, 2.1, 29.49], [-5.55, 0.34, 29.49], [-3.18, 1.22, 28.88], [-5.38, 2.91, 28.67], [-6.26, 6.28, 27.15], [-6.7, 1.22, 26.99], [-6.47, 3.74, 26.3], [-4.28, 2.07, 26.3], [-0.76, 2.07, 24.82], [-5.59, 0.37, 24.82], [-3.16, 1.24, 24.15], [-5.37, 2.89, 23.94], [-6.32, 6.35, 22.5], [-6.72, 1.23, 22.06], [-6.51, 3.8, 21.72], [-4.2, 2.02, 21.51], [-0.92, 2.04, 19.88], [-5.67, 0.3, 19.82], [-3.46, 1.28, 18.75], [-5.43, 3.0, 19.49]], "largest_force_eV_per_A": 0.063}, "run_times": ["structure search with the learned potential PET-MAD and D3 (90 atoms): 128 s on 16 vCPUs (AMD EPYC).", "r²SCAN+rVV10 relaxation of a slab in our DFT code, 3 runs (42 to 90 atoms): 70 to 530 s each on 16 vCPUs (Intel Xeon).", "r²SCAN+rVV10 single point of a slab in our DFT code, 3 runs (42 to 90 atoms): 25 to 406 s each on 16 vCPUs (AMD EPYC, Intel Xeon)."]}